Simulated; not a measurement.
{"material": "amorphous Ga₂O₃", "defect": "Si in place of Ga", "method": "These results are calculated by density functional theory, in the hybrid HSE06 unless a key names another functional. The film is modelled by 6 periodic cells, with no surface, which were chosen from 8 for a low energy and a wide gap. First the learned potential PET-MAD-S 1.6 quenched them from the melt at about 50 K/ps, with springs to keep hot anions from pairing. r²SCAN then aged each by keeping whichever of over 100 local disturbances lowered it, and r²SCAN+rVV10 relaxed it to zero stress. Plain r²SCAN then relaxed its atoms once more. Each site is a random Ga atom of a cell. The film only relaxes about the defect, and isn't melted or annealed with it, so an impurity that was there during growth may be bonded otherwise. Our plane-wave PAW DFT code relaxed each charge at fixed volume and spin, first in r²SCAN (500 eV) from distorted starts and from the neighbouring charges' structures, and then in HSE06 (450 eV) from the best of those, at the k-point (¼, ¼, ¼), with Γ too for the band edges. Spin–orbit coupling and zero-point motion are left out. Charged cells have Kumagai and Oba's correction, and vertical levels that of Gake et al., both in our own code, with the film's dielectric constants from perturbation theory in r²SCAN, at Γ in one to three of its cells.", "known_error": "In our tests, mostly on vacancies, H and main-group guests in oxides and nitrides, a site's thermodynamic level in HSE06 moved by 0.05 eV in VASP at the same structures (root mean square), by 0.2 in a cell four times as large, and by 0.2 with 60% more starts, which moved a mean of six sites by 0.1. Most hardly moved, and a few by 1 eV or more. Those starts moved HSE06's vertical levels by 0.4 eV, and formation energies in both HSE06 and r²SCAN by 0.2, apart from two sites in Si₃N₄. Where we compared them, HSE06's gaps of such cells lay from about 1.5 eV under measured ones (SiO₂ and AlN) to about 1 over (Nb₂O₅), so whether a level near an edge is in a real film's gap isn't settled.", "check_against_measurements": "In HSE06, eleven vertical levels in amorphous oxides were 0.9 eV from measured absorption, photoemission and detrapping energies (root mean square), which misses our bar of 0.6, though an absorption also has the attraction that these leave out. The error in a change was 1.2 eV, against 2.1 for predicting none. HSE06's thermodynamic levels in two silicate glasses failed against redox potentials in melts: under 80% of pairs were in order, and changes were worse than predicting none. A melt compensates each charge and these cells don't, and the errors follow the defect's charge, by about 1 eV for each unit.", "definitions": "A level is the Fermi level at which two relaxed charges are equal in energy, whatever barrier lies between them. A vertical level keeps the atoms of its first charge, and has no attraction between electron and hole. Each method's edges are its own highest filled and lowest empty levels of the same cell with nothing added. They can be tail states, and they and the film's own traps can lie on the miscoordinated atoms that a fast quench leaves. U is the level at which a charge gains an electron less that at which it loses one. It is given only at sites where every carrier is on or beside the defect, and the spin on the Si changes in both steps with no bond between anions made or broken, so its mean needn't be the difference of the mean levels. A carrier counts as spread if under about half of it lies in a sphere of 15 atoms' volume. So small a cell can't hold a shallow, hydrogen-like state. A state with no unpaired electron is spin-restricted. Each method has its own state of each charge, which is the lowest that it found, except that one with a spread carrier has to be 0.7 eV lower to count, and one with a carrier trapped elsewhere 0.5 eV. Charges that weren't tried can be lower, as the film itself can trap further carriers. A bond is any contact within 0.45 Å of the covalent radii's sum that no third atom bridges at over 80°. Formation energies have the Fermi level at the method's own valence edge, and exchange atoms with Si and α-Ga. They leave out what the glass itself gained, where undoing the defect shows a gain. If the Si held all the change, its formal valence would be the charge plus 3.", "charges_tried": ["+1", "0", "−1"], "sites": 6, "levels": [{"charges": "+1/0", "above_valence_edge_in_hse06_ev": null, "below_conduction_edge_in_hse06_ev": null, "above_valence_edge_by_site_in_hse06_ev": [null, null, null, null, null, null], "notes_on_hse06": ["At all 6 sites there is no value, as a carrier is spread over the cell at charge 0."]}, {"charges": "0/−1", "above_valence_edge_in_hse06_ev": null, "below_conduction_edge_in_hse06_ev": null, "above_valence_edge_by_site_in_hse06_ev": [null, null, null, null, null, null], "notes_on_hse06": ["At 3 of the 6 sites there is no value, as a carrier is spread over the cell at charge 0.", "At 3 of the 6 sites there is no value, as a carrier is spread over the cell at charge 0 and −1."]}, {"charges": "+1/−1", "above_valence_edge_in_hse06_ev": {"mean": 4.53, "standard_deviation": 0.27, "sites": 3}, "below_conduction_edge_in_hse06_ev": {"mean": -0.79, "standard_deviation": 0.22, "sites": 3}, "above_valence_edge_by_site_in_hse06_ev": [4.74, null, null, 4.62, null, 4.23], "above_valence_edge_where_all_carriers_are_on_or_beside_the_defect_in_hse06_ev": {"mean": 4.68, "standard_deviation": 0.08, "sites": 2}, "notes_on_hse06": ["At 3 of the 6 sites it lies above the conduction edge, so charge −1 is at best metastable.", "At 3 of the 6 sites there is no value, as a carrier is spread over the cell at charge −1.", "At 1 of the 6 sites a carrier lies mainly on the film's atoms beyond the defect's first neighbours at charge −1, in a trap that the film has anyway or that the defect made."]}], "vertical_levels": [{"from_charge": "−1", "to_charge": "0", "above_valence_edge_in_hse06_ev": {"mean": 1.44, "standard_deviation": 0.87, "sites": 2}, "below_conduction_edge_in_hse06_ev": {"mean": 2.33, "standard_deviation": 1.0, "sites": 2}, "above_valence_edge_by_site_in_hse06_ev": [0.83, null, null, 2.05, null, null], "notes_on_hse06": ["At 4 of the 6 sites there is no value, as a carrier lay away from the defect, the orbital nearest the gap wasn't the defect's, the changed state wasn't found on it, or a calculation failed. The mean leaves such sites out."]}], "states_in_hse06": [{"charge": "+1", "sites_where_it_is_the_lowest_of_the_charges_tried_somewhere_in_the_gap": 6, "sites_by_unpaired_electrons": {"0": 6}, "bonds_of_the_added_Si": {"O": {"mean_number": 4.5, "mean_length_angstrom": 1.7}}, "formation_energy_in_r2scan_ev": {"mean": -4.41, "standard_deviation": 0.26, "sites": 6}}, {"charge": "0", "sites_by_where_its_carriers_lie": {"some spread over the cell": 6}, "sites_where_it_is_the_lowest_of_the_charges_tried_somewhere_in_the_gap": 0}, {"charge": "−1", "sites_by_where_its_carriers_lie": {"some spread over the cell": 3, "on or beside the defect": 2, "some trapped elsewhere in the film": 1}, "sites_where_it_is_the_lowest_of_the_charges_tried_somewhere_in_the_gap": 0, "sites_by_unpaired_electrons": {"0": 3}, "the_guests_spin_and_bonds_are_of": "the 2 of these sites with no carrier elsewhere", "bonds_of_the_added_Si": {"O": {"mean_number": 3.5, "mean_length_angstrom": 1.71}, "Ga": {"mean_number": 1.0, "mean_length_angstrom": 2.34}}}], "film": {"cells": 6, "atoms_in_a_cell": {"Ga": 42, "O": 63}, "atoms_of_all_its_cells_by_number_of_bonds_in_r2scan": {"Ga": {"4": 111, "5": 120, "6": 21}, "O": {"2": 10, "3": 322, "4": 46}}, "density_in_r2scan_rvv10_g_per_cm3": 5.35, "static_dielectric_constant_in_r2scan": 11.3, "electronic_dielectric_constant_in_r2scan": 3.55, "gap_in_hse06_ev": 3.75, "gap_in_r2scan_ev": 2.55, "cells_found_to_trap_one_hole_stably_with_nothing_added_in_hse06": "6 of 6", "level_of_that_hole_above_valence_edge_in_hse06_ev": {"mean": 0.84, "standard_deviation": 0.19, "sites": 6}, "cells_found_to_trap_one_electron_stably_with_nothing_added_in_hse06": "0 of 6"}, "run_times": ["a batch of r²SCAN relaxations in our DFT code, 57 runs (105 atoms): 14 to 741 s each on 16 vCPUs (AMD EPYC).", "a batch of r²SCAN single points in our DFT code, 6 runs (105 atoms): 9 to 13 s each on 16 vCPUs (AMD EPYC).", "a batch of HSE06 relaxations in our DFT code, 34 runs (105 atoms): 68 to 908 s each on 16 vCPUs (AMD EPYC).", "a batch of HSE06 single points in our DFT code, 8 runs (105 atoms): 29 to 210 s each on 16 vCPUs (AMD EPYC)."]}